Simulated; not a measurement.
{"formula": "La2PtP", "space_group": "R-3m", "property": "optical response and colour of a metal", "method": {"name": "r²SCAN+rVV10", "program": "dft", "known_error": "In our tests on 21 metals, its reflectance near 633 nm missed the measured one by 4 percentage points in the median, but by 19 to 28 in copper, TiN and AuAl₂, and in an earlier test by 38 in VN."}, "notes": ["The spectrum is that of independent particles, without local fields or spin–orbit coupling. The free electrons' damping isn't calculated, but taken as 0.1 eV. The transitions between bands are smeared by 0.1 eV, and their lifetimes, which would smooth peaks and dips, are left out.", "A reflectance is a flat surface's at normal incidence, and the colour is that of its mirror reflection in daylight. They and ε are means over polarisations. The film is free-standing and has that mean ε, and the sunlight is AM1.5G. The sphere is far smaller than the wavelength, and a value for a range is a mean over photon energy.", "r²SCAN+rVV10 misplaces the f levels of La, so the transitions from or to them are unreliable.", "The lowest plasmon is taken as the first energy at which ε₁ rises through zero with an ε₂ under 2, or under 5 if that zero is sharp. The strongest peak of energy loss can lie far higher."], "values": {"unscreened_plasma_energy_of_free_electrons_eV": 3.53, "least_unscreened_plasma_energy_over_polarisations_eV": 3.21, "polarisation_of_plasmon_and_onset": "along c", "lowest_plasmon_eV": 1.39, "interband_onset_eV": null, "width_of_clear_window_above_plasmon_eV": 0.0, "reflectance_percent": {"450 nm": 50, "550 nm": 39, "633 nm": 36, "650 nm": 36}, "permittivity_at_633_nm": {"ε1": 12, "ε2": 7.7}, "interband_ε2": {"0.5 eV": 21, "0.75 eV": 10, "1 eV": 6.5, "1.25 eV": 5.7, "1.5 eV": 2.3, "2 eV": 7.7, "3 eV": 22, "5 eV": 6.2}, "colour_CIELAB": {"L*": 69, "a*": 1, "b*": -12, "C*": 12}, "sunlight_absorbed_by_an_opaque_piece_percent": 59, "daylight_through_a_10_nm_film_percent": 36, "width_of_hyperbolic_range_eV": 0.0, "absorption_of_a_small_sphere_in_water_um2_per_um3": {"400 to 700 nm": 8.1, "700 to 1350 nm": 8.9}, "mean_interband_ε2_from_800_to_2500_nm": 8.3}, "structure": {"cell": {"a": 4.188, "c": 21.415}, "sites": [["La", "6c", 0, 0, 0.2494], ["Pt", "3a", 0, 0, 0], ["P", "3b", 0, 0, 0.5]], "relaxed_in": "r²SCAN+rVV10", "starting_structure": "a calculated one from the Alexandria database"}, "ground_state": {"method": "r²SCAN+rVV10", "program": "dft", "energy_above_hull_meV_per_atom": 122, "magnetic_order": "none"}, "notes_on_the_results": {"notes": ["The free electrons' plasma energy is 3.53 eV (3.2 across c and 4.1 along c). The plasmon is given for light polarised along c, where the crystal conducts best. With the transitions between bands, the lowest plasmon lies at 1.39 eV, where that polarisation's ε₁ rises through zero and ε₂, with the free electrons' part, is 2.9. With such a loss a zero counts only if its width is under a fifth of its energy, and this one's width is 0.21 eV, which depends on the assumed damping. By axis, the lowest plasmons are: none under 8 eV (a zero at 1.00 eV is too damped) across c and 1.39 eV along c.", "Up to 8 eV, the mean ε₂ of the transitions between bands has local peaks of 23 at 2.9 eV and 8.6 at 6.0 eV. For light polarised along c, the ε₂ of the transitions between bands is already over 1 at 0.3 eV, the lowest energy that is looked at, so no onset is given. It is over 1 at the plasmon, so no clear window, in which it would stay under 1, opens there.", "At 633 nm, depending on the polarisation, it reflects 37% across c and 35% along c, a contrast of 2 points.", "Between 0.5 and 5 eV, a small sphere of it in water absorbs with its most prominent peak at 1.32 eV, where its cross-section for each volume is 16 μm² per μm³ and ε is −1.9 + 4.0i for the polarisation that absorbs most. By 5 eV that cross-section has risen further, to 81. The sphere's plasmon needs ε₁ near −3.5 and a small ε₂.", "From 3.31 eV to 4.52 eV, ε₁ is negative for one polarisation and positive for another, and that is the widest of several such stretches. But to count as hyperbolic it has to be larger in size than ε₂ in both, and no such range is 0.05 eV wide. Within that stretch it comes nearest at 3.68 eV, where ε is −4.8 + 11i across c and 6.5 + 4.6i along c."]}, "run_times": {"this_property": ["r²SCAN+rVV10 single point with independent-particle optics (4 atoms, 578 k-points, 289-point k-mesh for the optics, 83 bands, k·p interpolation between the k-points): 38 s on 4 vCPUs (AMD EPYC)."]}}